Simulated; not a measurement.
{"formula": "Cu2SiSe3", "space_group": "Cc", "property": "Seebeck coefficient against doping and temperature", "of": {"carriers": "electrons"}, "method": {"name": "Boltzmann equation at a constant relaxation time, on HSE06's bands with spin–orbit coupling, as our own script fitted them to its levels and r²SCAN's", "program": "The DFT code and BoltzTraP2 26.3.1", "known_error": "In our tests on 16 doped crystals with gaps under 1 eV in r²SCAN, it missed 66 measured coefficients by 20 μV/K in the median, and nine in ten by under 70."}, "notes": ["BoltzTraP2 interpolated the bands from 384 k-points that symmetry leaves distinct, and misses further points near the edges by about 2 meV.", "Each mass is that of one parabolic band with as many electrons and the same conductivity or Seebeck coefficient.", "The values without an axis are for grains of all orientations side by side. In so low a symmetry the axes are the conductivity's principal ones, which are found anew at each doping and temperature.", "While one sign of carrier conducts, the coefficient depends on how the relaxation time changes with energy, and not on its length. The second set of values has scattering in proportion to the density of states, which in doped crystals missed measurements by more, nearly always falling short, and sometimes had the wrong sign.", "Doping only moves the Fermi level in the static crystal's bands, which is crude at 10²¹ per cm³. Phonon drag and polarons are left out, and whether the crystal can be so doped or so heated isn't calculated.", "The remaining notes are on the crystal's structure and ground state.", "r²SCAN puts Cu's and Ag's filled d levels too high, so such a compound's gap is typically 0.6 to 1.1 eV too narrow, and can close."], "caution": "Some of these results are doubtful; see the notes after them.", "values": {"net_doping_per_cm3": [1e+18, 1e+19, 1e+20, 1e+21], "seebeck_coefficient_microvolt_per_K": {"300 K": [-267, -104, -46, null], "600 K": [-367, -186, -102, null], "900 K": [-462, -276, -158, -87]}, "seebeck_coefficient_with_scattering_by_density_of_states_microvolt_per_K": {"300 K": [-212, -62, 40, null], "600 K": [-298, -117, 19, null], "900 K": [-364, -174, -18, 51]}, "seebeck_coefficient_by_axis_microvolt_per_K": {"best conducting": {"300 K": [-270, -107, -53, null], "600 K": [-373, -194, -115, null], "900 K": [-475, -291, -176, -96]}, "second": {"300 K": [-267, -103, -41, null], "600 K": [-366, -185, -95, null], "900 K": [-459, -273, -148, -80]}, "third": {"300 K": [-264, -99, -38, null], "600 K": [-358, -175, -79, null], "900 K": [-440, -253, -126, -64]}}, "conductivity_over_relaxation_time_1e18_per_ohm_m_s": {"300 K": [0.16, 1.4, 8.7, null], "600 K": [0.14, 1.3, 7.7, null], "900 K": [0.1, 0.94, 6.4, 30]}, "conductivity_over_relaxation_time_by_axis_1e18_per_ohm_m_s": {"best conducting": {"300 K": [0.21, 1.9, 13, null], "600 K": [0.18, 1.7, 12, null], "900 K": [0.14, 1.3, 9.8, 56]}, "second": {"300 K": [0.14, 1.2, 7.1, null], "600 K": [0.12, 1.1, 6.3, null], "900 K": [0.085, 0.79, 5.2, 21]}, "third": {"300 K": [0.13, 1.2, 5.9, null], "600 K": [0.11, 0.99, 5.2, null], "900 K": [0.075, 0.69, 4.1, 14]}}, "undoped_seebeck_coefficient_microvolt_per_K": {"900 K": -386}, "undoped_seebeck_coefficient_with_scattering_by_density_of_states_microvolt_per_K": {"900 K": -744}, "undoped_seebeck_coefficient_by_axis_microvolt_per_K": {"best conducting": {"900 K": -255}, "second": {"900 K": -545}, "third": {"900 K": -504}}, "undoped_conductivity_over_relaxation_time_1e18_per_ohm_m_s": {"900 K": 0.0011}, "undoped_conductivity_over_relaxation_time_by_axis_1e18_per_ohm_m_s": {"best conducting": {"900 K": 0.0017}, "second": {"900 K": 0.00086}, "third": {"900 K": 0.00078}}, "undoped_carriers_of_each_sign_per_cm3": {"900 K": 8400000000000000.0}, "fermi_level_above_the_conduction_band_bottom_eV": {"300 K": [-0.01, 0.09, 0.32, null], "600 K": [-0.09, 0.05, 0.27, null], "900 K": [-0.21, -0.02, 0.21, 0.48]}, "conductivity_mass_in_electron_masses": {"300 K": [0.18, 0.19, 0.32, null], "600 K": [0.21, 0.22, 0.37, null], "900 K": [0.28, 0.3, 0.44, 0.93]}, "seebeck_mass_in_electron_masses": {"300 K": [0.17, 0.17, 0.34, null], "600 K": [0.19, 0.2, 0.4, null], "900 K": [0.26, 0.28, 0.47, 1.0]}, "highest_power_factor_over_relaxation_time_1e10_W_per_m_K2_s": {"300 K": 6.5, "600 K": 17, "900 K": 26}, "doping_at_that_power_factor_per_cm3": {"300 K": 6e+20, "600 K": 6e+20, "900 K": 6e+20}, "seebeck_coefficient_at_that_power_factor_microvolt_per_K": {"300 K": -49, "600 K": -84, "900 K": -110}, "with_a_coefficient_of_at_least_100_microvolt_per_K": {"highest_power_factor_over_relaxation_time_1e10_W_per_m_K2_s": {"300 K": 1.6, "600 K": 12}, "doping_at_that_power_factor_per_cm3": {"300 K": 6e+18, "600 K": 2e+20}, "seebeck_coefficient_at_that_power_factor_microvolt_per_K": {"300 K": -136, "600 K": -100}}, "gap_of_these_bands_eV": 1.37}, "structure": {"cell": {"a": 6.676, "b": 11.727, "c": 6.681, "beta": 108.48}, "sites": [["Cu", "4a", 0, 0.0867, 0], ["Cu", "4a", 0.0088, 0.2548, 0.5013], ["Si", "4a", 0.0262, 0.4151, 0.0227], ["Se", "4a", 0.3828, 0.4152, 0.1217], ["Se", "4a", 0.3876, 0.0786, 0.143], ["Se", "4a", 0.3875, 0.2418, 0.6251]], "relaxed_in": "r²SCAN", "starting_structure": "a calculated one from the Materials Project"}, "ground_state": {"method": "r²SCAN", "program": "dft", "energy_above_hull_meV_per_atom": 19, "magnetic_order": "none"}, "notes_on_the_results": {"notes": ["The bands are r²SCAN's, corrected by a fit to HSE06's own levels at 40 k-points. Near the edges the fit misses a point that is left out of it by about 6 meV, on average.", "The bands have a gap of 1.37 eV, against a gap of 0.66 eV in r²SCAN with spin–orbit coupling.", "Within 0.3 eV of their bottom, the conduction bands have minima at Γ (one valley).", "The undoped values hang on the gap, and the coefficient above all on the assumption that electrons and holes have the same relaxation time. At 900 K they hold only for a perfect crystal, since a real one's defects can outnumber so few carriers. At 300 and 600 K the gap is too wide for the sums to give them.", "A null Seebeck coefficient at one doping is where the Fermi level would lie over 0.5 eV beyond the gap, which wasn't calculated.", "The highest power factor is sought among the dopings of 10¹⁷ to 10²¹ per cm³ that give the coefficient the carriers' own sign, and leave the Fermi level within 0.5 eV of the gap. At 300 and 600 K its coefficient is under 100 μV/K in size, so the carriers' own conduction of heat would leave a poor thermoelectric."]}, "run_times": {"this_property": ["r²SCAN+SOC single point with band energies, 10 runs (12 atoms, 80 k-points): from 25 s (bands at 4 k-points) to 95 s (bands at 81 k-points) on 16 vCPUs (AMD EPYC), summing to 8.0 min.", "Gaussian-process model of a hybrid's correction to the bands, 3 runs: 3 to 4 s each on 4 vCPUs (AMD EPYC), summing to 10 s.", "HSE06+SOC single point with band energies, 5 runs (12 atoms, 3×3×3 k-mesh, bands at 6 k-points, light settings): 2.0 to 2.4 min each on 32 vCPUs (AMD EPYC), summing to 11 min.", "BoltzTraP2, band interpolation and Boltzmann transport (12 atoms, 14 bands, 384 irreducible k-points): 43 s on 4 vCPUs (AMD EPYC).", "BoltzTraP2, band interpolation and search for valleys (12 atoms, 14 bands, 384 irreducible k-points): 32 s on 4 vCPUs (AMD EPYC).", "Together these used 8.2 vCPU-hours."]}}